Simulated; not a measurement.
{"formula": "CuSbS3", "space_group": "R-3", "property": "point defect", "of": {"defect": "interstitial H"}, "method": {"name": "r²SCAN+rVV10 supercell at one k-point, searched from several starting structures in PBEsol, corrected for its size, and set against HSE06's band edges", "program": "VASP 6.6.1, with our DFT code for the band edges and the permittivity, and pydefect 0.10.1 for the correction", "known_error": "Hydrogen's levels were 0.07 eV from measured ones on average in eight semiconductors; formation energies were 0.5 eV off for Schottky and Frenkel pairs, nearly all in halides, and a like calculation of neutral oxygen vacancies was 0.8 eV off."}, "notes": ["Charges from +1 to −1 were calculated, in a supercell of 60 atoms whose images lie 11.3 Å apart. There, at one mean-value k-point, away from Γ, VASP relaxed eleven defect structures with PBEsol, and then, with r²SCAN+rVV10, the best at each charge that the defect held. A relaxation stops, often at its first step in the second functional, once it is predicted to gain under 4 meV more in the first or 8 meV in the second, and that gain is counted. One that runs out of steps may have up to 50 meV left. The size correction (after Kumagai and Oba) uses a static permittivity of 7.3 to 18.4 by axis, from our DFT code's perturbation theory with r²SCAN. That functional gives this crystal a direct gap of only 0.34 eV, so the permittivity is a rough one, from a coarse k-mesh that avoids the points of high symmetry.", "H₂ is taken as no richer than at 1000 K and 1 bar, and all else is at 0 K. Steam and hydrogen's other gaseous compounds are counted only as solids at 0 K, so in a crystal that hydrogen reduces easily the true formation energy is higher.", "Only its likeliest places were calculated, so a lower one may have been missed. Only the nearest neighbours are listed, so longer bonds may be left out.", "The remaining notes are on the crystal's structure and ground state.", "r²SCAN+rVV10 puts Cu's and Ag's filled d levels too high, so such a compound's gap is typically 0.6 to 1.1 eV too narrow, and can close."], "caution": "Some of these results are doubtful; see the notes after them.", "values": {"host_band_gap_eV": 0.87, "stable_charges": [1, 0], "further_charges_may_be_stable": true, "transition_levels": [{"charges": "+1/0", "above_valence_band_eV": null, "below_conduction_band_eV": null}], "formation_energy_with_fermi_level_at_valence_band_top_eV": {"+1": 0.1, "0": null}, "formation_energy_with_fermi_level_in_mid_gap_eV": 0.53, "growth_for_these_energies": {"favours_the_defect": "most", "chemical_potentials_from_elements_at_0_K_eV": {"H": -0.71}, "in_equilibrium_with": ["H₂ gas at 1000 K and 1 bar"]}}, "structure": {"cell": {"a": 6.282, "c": 18.16}, "sites": [["Cu", "6c", 0, 0, 0.0752], ["Sb", "6c", 0, 0, 0.3345], ["S", "18f", 0.0033, 0.3522, 0.9168]], "relaxed_in": "r²SCAN+rVV10", "starting_structure": "a calculated one from the Alexandria database"}, "ground_state": {"method": "r²SCAN+rVV10", "program": "our DFT code", "energy_above_hull_meV_per_atom": 38, "magnetic_order": "none"}, "notes_on_the_results": {"notes": ["Aligned by the mean electrostatic potential, HSE06's valence-band top lies 0.46 eV below r²SCAN+rVV10's, and its conduction-band bottom 0.11 eV above r²SCAN+rVV10's, whose gap is 0.30 eV with the supercell's settings. These values leave out spin–orbit coupling, which narrows the ground state's gap by 0.02 eV. Unless it is said below, a deep level stays put while those edges move, so its depth changes by that edge's shift.", "The level (+1/0) isn't settled: at a charge of 0, not every starting structure settled in the search for a distortion that traps its electron. It isn't known whether the defect can turn negative.", "At a charge of +1, it has 1 S at 1.35 Å.", "These further numbers aren't settled. With a calculated band mass of 0.13 free-electron masses, a hydrogen-like model would bind the electron at a charge of 0 by under 0.01 eV.", "These numbers aren't settled, and are only for information. With the Fermi level at the valence-band top, the formation energy came out at 0.96 eV or less at a charge of 0. A bound isn't a run's energy, but that of the next charge with a weakly bound carrier added."]}, "run_times": {"this_property": ["Our DFT code, r²SCAN single point, 2 runs (10 atoms): 8 s (4×4×4 k-mesh) and 12 s (200 k-points) on 4 vCPUs (AMD EPYC).", "Our DFT code, r²SCAN single point with band energies (10 atoms, 100 k-points, bands at 112 k-points): 9 s on 16 vCPUs (AMD EPYC).", "Our DFT code, r²SCAN single point with band energies (10 atoms, 100 k-points, bands at 13 k-points): 15 s on 4 vCPUs (AMD EPYC).", "Our DFT code, HSE06 single point with band energies (10 atoms, 81 k-points, bands at 2 k-points): 77 s on 16 vCPUs (AMD EPYC).", "Our DFT code, HSE06 single point (10 atoms, 81 k-points): 57 s on 16 vCPUs (AMD EPYC).", "Our DFT code, r²SCAN single point with band energies (10 atoms, 98 k-points, bands at 4 k-points): 6 s on 4 vCPUs (AMD EPYC).", "Our DFT code, r²SCAN DFPT permittivity and Born charges with their ground state (10 atoms, 50 k-points): 2.4 min on 16 vCPUs (AMD EPYC).", "Our DFT code, r²SCAN DFPT Γ-point phonons with their ground state (10 atoms, 50 k-points): 8.3 min on 16 vCPUs (AMD EPYC).", "pydefect, finite-size charge corrections, 11 runs: 2 to 3 s each on 4 vCPUs (AMD EPYC), summing to 24 s.", "Its runs, timed or not, include those on the perfect crystal, and any on an element, but not those behind its hull of competing phases."]}}